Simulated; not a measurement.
{"formula": "ZnS", "space_group": "P6_3mc", "property": "point defect", "of": {"defect": "O on S's site", "site": ["S", "2b", "1/3", "2/3", 0.1752]}, "method": {"name": "r²SCAN supercell at one k-point, searched from several starting structures in PBEsol, corrected for its size, and set against HSE06's band edges", "program": "VASP 6.6.1, with our DFT code for the band edges and the permittivity, and pydefect 0.10.1 for the correction", "known_error": "This sort of defect wasn't checked systematically, but donors' levels deeper than 0.1 eV were 0.4 eV from measured ones on average, and anion vacancies' 0.6 eV; formation energies were 0.5 eV off for Schottky and Frenkel pairs, nearly all in halides, and a like calculation of neutral oxygen vacancies was 0.8 eV off."}, "notes": ["O₂ is taken as no richer than at 1000 K and 1 bar, and all else is at 0 K.", "The remaining notes are on the crystal's structure and ground state.", "The gap in r²SCAN is typically 20 to 30% too narrow, by our tests."], "caution": "Some of these results are doubtful; see the notes after them.", "structure": {"cell": {"a": 3.811, "c": 31.137}, "sites": [["Zn", "2a", 0, 0, 0], ["Zn", "2a", 0, 0, 0.2002], ["Zn", "2b", "1/3", "2/3", 0.1001], ["Zn", "2b", "1/3", "2/3", 0.4001], ["Zn", "2b", "1/3", "2/3", 0.8001], ["S", "2a", 0, 0, 0.0749], ["S", "2a", 0, 0, 0.2751], ["S", "2b", "1/3", "2/3", 0.1752], ["S", "2b", "1/3", "2/3", 0.475], ["S", "2b", "1/3", "2/3", 0.8751]], "relaxed_in": "r²SCAN", "starting_structure": "a measured one from the Crystallography Open Database"}, "values": {"host_band_gap_eV": 3.38, "stable_charges": [0], "transition_levels": [], "formation_energy_with_fermi_level_at_valence_band_top_eV": {"0": 0.66, "-1": 4.33, "-2": 8.21}, "formation_energy_with_fermi_level_in_mid_gap_eV": 0.66, "growth_for_these_energies": {"favours_the_defect": "most", "chemical_potentials_from_elements_at_0_K_eV": {"O": -3.27, "S": -1.96}, "in_equilibrium_with": ["solid ZnO from the Materials Project"]}}, "ground_state": {"method": "r²SCAN", "program": "our DFT code", "energy_above_hull_meV_per_atom": 0, "magnetic_order": "none"}, "notes_on_the_results": {"notes": ["Charges from +2 to −2 were calculated, in a supercell of 180 atoms whose images lie 11.4 Å apart. There, at one mean-value k-point, away from Γ, VASP relaxed 19 defect structures with PBEsol, and then, with r²SCAN, the best at each charge that the defect held. A relaxation stops, often at its first step in the second functional, once it is predicted to gain under 4 meV more in the first or 8 meV in the second, and that gain is counted. One that runs out of steps may have up to 50 meV left. The size correction (after Kumagai and Oba) uses a static permittivity of 8.5 to 8.6 by axis. Of three sites it is on the one that is lowest at a charge of 0, by 0.01 and 0.01 eV in PBEsol. Its other charges were started only there, and on another site its levels may differ. Of the five sites that S has, only three were calculated.", "Aligned by the mean electrostatic potential, HSE06's valence-band top lies 0.46 eV below r²SCAN's, and its conduction-band bottom 0.19 eV above r²SCAN's, whose gap is 2.73 eV with the supercell's settings. Unless it is said below, a deep level stays put while those edges move, so its depth changes by that edge's shift.", "The defect is neutral at every Fermi level, with no level in the gap. No negative state was found to be stable in the gap (though the crossing (0/−1) lies only 0.29 eV inside the conduction band).", "At a charge of 0, it has 4 Zn at 2.06 Å, where S had 4 Zn at 2.33 Å.", "With the Fermi level at the valence-band top, the formation energy is 1.84 eV at a charge of +2. By these runs that charge is never stable, and in a larger cell the defect may not keep it.", "At a charge of −1 and −2, where it isn't stable, the last carriers may be the band's own, which only so small a cell holds near the defect. An electron that might trap itself beside it wasn't sought. Only the nearest neighbours are listed, so longer bonds may be left out. HSE06 often makes so wide a gap too narrow, by a few tenths of an eV or, in the widest, by over 2 eV, so levels may lie further from one edge or both than is given, and one just inside the true gap may be missed. The edges' error also passes into the formation energies of charged states, and of those with a shallow or localised carrier.", "Another form of this crystal is 1 meV per atom lower, so this one may be unstable to a distortion that this supercell can't hold."]}, "run_times": {"this_property": ["Our DFT code, r²SCAN single point (20 atoms, 36 k-points): 9 s on 4 vCPUs (AMD EPYC).", "Our DFT code, HSE06 single point (20 atoms, 36 k-points): 36 s on 16 vCPUs (AMD EPYC).", "Our DFT code, r²SCAN single point with band energies (20 atoms, 64 k-points, bands at 4 k-points): 15 s on 4 vCPUs (AMD EPYC).", "Our DFT code, r²SCAN DFPT Γ-point phonons, permittivity and Born charges with their ground state (20 atoms, 49 k-points, further k-points of its own for the field's response): 92 s on 16 vCPUs (AMD EPYC).", "pydefect, finite-size charge corrections, 16 runs: 2 to 5 s each on 4 vCPUs, summing to 61 s.", "Its runs, timed or not, include those on the perfect crystal, and any on an element, but not those behind its hull of competing phases."]}}